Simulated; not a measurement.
{"formula": "Ba3Zn4Ge4", "space_group": "Immm", "property": "Bader charges", "method": {"name": "r²SCAN, with Bader's analysis of the density", "program": "our DFT code", "known_error": "In our tests on over 100 crystals, our DFT code's and VASP's mean charges of an element differed by 0.01 e in the median, and by about 0.3 e at most, in perchlorates, where our DFT code's match a calculation with all the electrons."}, "notes": ["Sites are numbered by element in the order of the structure's list, and are given only where an element's atoms differ by 0.05 e or more.", "A Bader charge is not an oxidation state: in a salt it's usually smaller, and in an alloy it also counts how the atoms share the space.", "Our own script averages the atoms' charges, and gives any maximum of the density on a bond between two like atoms of a non-metal or metalloid to those atoms.", "Electrons between the atoms, as in an electride, count as an atom's unless the density has a maximum there."], "values": {"mean_charges_e": {"Ba": 1.23, "Zn": 0.0, "Ge": -0.93}, "charges_of_unlike_sites_e": {"Zn1": 0.11, "Zn2": -0.1}, "mean_basin_volumes_Å3": {"Ba": 27.4, "Zn": 19.4, "Ge": 28.0}}, "structure": {"cell": {"a": 4.434, "b": 4.795, "c": 25.576}, "sites": [["Ba", "2a", 0, 0, 0], ["Ba", "4j", 0.5, 0, 0.1523], ["Zn", "4i", 0, 0, 0.2521], ["Zn", "4j", 0.5, 0, 0.4032], ["Ge", "4i", 0, 0, 0.4492], ["Ge", "4j", 0.5, 0, 0.3035]], "relaxed_in": "r²SCAN", "starting_structure": "a calculated one from the Open Quantum Materials Database"}, "ground_state": {"method": "r²SCAN", "program": "our DFT code", "energy_above_hull_meV_per_atom": 9, "magnetic_order": "none"}, "run_times": {"this_property": ["Our DFT code, r²SCAN single point with Bader charges (11 atoms, 432 k-points): 18 s on 16 vCPUs (AMD EPYC)."]}}